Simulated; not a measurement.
{"formula": "BaZnGeSe4", "space_group": "Ama2", "property": "lattice thermal conductivity", "of": {"temperature_K": 600}, "method": {"name": "the phonons' Boltzmann equation with three-phonon, four-phonon and isotope scattering, and wave-like tunnelling between branches, on forces from r²SCAN+rVV10", "program": "The DFT code, phono3py 4.13 and FourPhonon 1.3, with our own scripts for the force constants", "known_error": "In our test of r²SCAN near 300 K on 7 crystals with such strongly damped phonons, it was typically a factor of 1.4 from the measured value, and mostly too low."}, "notes": ["The crystal is taken as perfectly ordered, and any mixing of its elements on one kind of site, as in a solid solution, would usually lower the conductivity, and greatly if their masses differ widely.", "The conductivity is a mean over directions, for the perfect lattice as it is at 0 K, whether or not that survives to this temperature.", "The force constants were fitted to the forces in 100 randomly displaced supercells, with Born charges found by perturbation theory with r²SCAN.", "The strongest bonds set the cubic forces' share, which says little of a loosely held atom.", "The carriers' medians are weighted by the heat that each mode carries, and that of the free path needn't be the product of the other two. These medians follow whichever modes still carry the heat, so more scattering can raise them.", "Branches are counted from the lowest at each wavevector.", "The phonons' mesh has 550 wavevectors, and a listed mode's share of the heat is that of all its equivalent wavevectors together. The modes nearest Γ also stand for the longer waves that the mesh misses, so their shares, and those of the lowest frequencies, depend on the mesh.", "Tunnelling between branches is in the conductivity, and is left out of the shares of the heat and of the medians.", "An element's sites are numbered in the order in which the structure lists them.", "Wavevectors q are in the reciprocal axes of the conventional cell.", "The remaining notes are on the crystal's structure and ground state.", "The gap in r²SCAN+rVV10 is typically 20 to 30% too narrow, by our tests."], "caution": "Some of these results are doubtful; see the notes after them.", "structure": {"cell": {"a": 11.321, "b": 11.262, "c": 6.266}, "sites": [["Ba", "4a", 0, 0, 0], ["Zn", "4b", 0.25, 0.2455, 0.4927], ["Ge", "4b", 0.25, 0.2602, 0.9944], ["Se", "4b", 0.25, 0.0908, 0.7664], ["Se", "4b", 0.25, 0.4178, 0.7475], ["Se", "8c", 0.0867, 0.2548, 0.2306]], "relaxed_in": "r²SCAN+rVV10", "starting_structure": "a calculated one from the Open Quantum Materials Database"}, "values": {"conductivity_W_per_m_K": 0.99, "conductivity_by_axis_W_per_m_K": {"a": 0.72, "b": 0.85, "c": 1.4}, "isotopically_pure_conductivity_W_per_m_K": 0.99, "conductivity_in_100_nm_grains_W_per_m_K": 0.79, "conductivity_by_axis_within_one_100_nm_grain_W_per_m_K": {"a": 0.56, "b": 0.7, "c": 1.1}, "frequency_below_which_heat_is_carried_in_100_nm_grains_cm-1": {"50%": 35, "90%": 105}, "percent_of_heat_by_the_lowest_three_branches_in_100_nm_grains": 58, "lattice_thermal_diffusivity_mm2_per_s": 0.69, "isochoric_heat_capacity_MJ_per_m3_K": 1.43, "heat_carriers": {"median_free_path_nm": 17, "median_speed_km_per_s": 1.7, "median_lifetime_ps": 9.0, "percent_of_heat_capacity_that_carries_half_the_heat": 0.9}, "frequency_below_which_heat_is_carried_cm-1": {"50%": 30, "90%": 88}, "percent_of_heat_by_frequency_cm-1": {"0 to 20": 30, "20 to 40": 37, "40 to 60": 14, "60 to 80": 8, "80 to 100": 3, "100 to 120": 3, "120 to 140": 2, "over 140": 3}, "percent_of_heat_by_branch": {"1": 22, "2": 25, "3": 20, "4": 6, "5": 5, "6": 2, "7 to 42": 20}, "modes_that_carry_the_most_heat": [{"branch": 3, "at": "q = (0, 0, 1/11)", "equivalent_wavevectors": 2, "frequency_cm-1": 19, "speed_km_per_s": 3.8, "lifetime_ps": 49, "percent_of_heat": 4.7}, {"branch": 3, "at": "q = (1/5, 0, 1/11)", "equivalent_wavevectors": 4, "frequency_cm-1": 24, "speed_km_per_s": 3.0, "lifetime_ps": 19, "percent_of_heat": 2.5}, {"branch": 2, "at": "q = (1/5, 0, 1/11)", "equivalent_wavevectors": 4, "frequency_cm-1": 16, "speed_km_per_s": 2.0, "lifetime_ps": 44, "percent_of_heat": 2.5}, {"branch": 2, "at": "q = (0, 1/5, 1/11)", "equivalent_wavevectors": 4, "frequency_cm-1": 15, "speed_km_per_s": 1.9, "lifetime_ps": 45, "percent_of_heat": 2.4}, {"branch": 3, "at": "q = (1/5, 0, 0)", "equivalent_wavevectors": 2, "frequency_cm-1": 19, "speed_km_per_s": 3.1, "lifetime_ps": 28, "percent_of_heat": 2.4}, {"branch": 2, "at": "q = (1/5, 1/5, 1/11)", "equivalent_wavevectors": 8, "frequency_cm-1": 19, "speed_km_per_s": 1.9, "lifetime_ps": 24, "percent_of_heat": 2.2}, {"branch": 3, "at": "q = (0, 1/5, 0)", "equivalent_wavevectors": 2, "frequency_cm-1": 19, "speed_km_per_s": 3.1, "lifetime_ps": 24, "percent_of_heat": 2.1}, {"branch": 3, "at": "q = (1/5, 1/5, 1/11)", "equivalent_wavevectors": 8, "frequency_cm-1": 31, "speed_km_per_s": 3.0, "lifetime_ps": 8.6, "percent_of_heat": 2.0}], "heat_capacity_weighted_anharmonic_linewidth_percent_of_frequency": 4.1, "cubic_forces_at_classical_thermal_displacements_percent_of_harmonic": 27, "four_phonon_percent_of_heat_carrying_phonons_scattering": 13, "tunnelling_percent_of_conductivity": 13}, "ground_state": {"method": "r²SCAN+rVV10", "program": "dft", "energy_above_hull_meV_per_atom": 0, "magnetic_order": "none"}, "notes_on_the_results": {"notes": ["The conductivity would be 14% higher without four-phonon scattering, and unchanged in the relaxation-time approximation.", "Our own correction for the longest sound waves, which phono3py's mesh samples poorly, gives 12% of the conductivity.", "The grains' walls are taken to scatter every phonon. The conductivity in grains includes 0.13 W/(m K) of tunnelling, which was calculated again with the walls' scattering added to the modes' widths. The values by axis within one grain include tunnelling.", "Tunnelling isn't calculated again for the mean values without four-phonon scattering and with one isotope of each element, but is held at 0.13 W/(m K).", "By the fitted force constants, the lowest optical mode at Γ is 31 cm⁻¹, with 69% of its kinetic energy on Ba and 30% on Se (16% on Se3); and the lowest mode of the waves that double the cell, at q = (1/2, 0, 0), is 22 cm⁻¹, moving the atoms mostly along c, with 48% of its kinetic energy on Se (23% on Se3 and 12% on Se1) and 34% on Ba. Under 40 cm⁻¹ the fit can be off by tens of cm⁻¹, and can hide a weak instability. A mode can be low because its atoms are heavy, so these shares needn't show which atom is held most loosely.", "At 600 K its phonons are strongly damped. Heat then also shifts their frequencies, which is left out, and can change the value by a third or more.", "A separate calculation of its harmonic spectrum, by frozen waves, found no imaginary mode at its own wavevectors."]}, "run_times": {"this_property": ["Drawing of randomly displaced supercells: 1 s on 4 vCPUs (AMD EPYC).", "r²SCAN+rVV10 single point, 104 runs: from 9 s (56 atoms, 6 k-points) to 37 s (70 atoms, 8 k-points) on 16 vCPUs (AMD EPYC), summing to 33 min.", "r²SCAN DFPT permittivity and Born charges with their ground state (14 atoms, 48 k-points, further k-points of its own for the field's response): 41 s on 16 vCPUs (AMD EPYC).", "phono3py and FourPhonon, phonon Boltzmann transport with three-phonon scattering and randomly sampled four-phonon processes, after a fit of force constants to given forces (14 atoms, 550 three-phonon q-points): 4.5 min on 16 vCPUs (AMD EPYC).", "Together these used 10 vCPU-hours."]}}